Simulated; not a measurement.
{"formula": "K2Li2PuS4", "space_group": "C2/m", "property": "electric field gradients and quadrupole couplings", "method": {"name": "r²SCAN", "program": "dft", "known_error": "In our tests on 74 crystals, none a known magnet or with a U, 83 quadrupole couplings lay typically 10% from the measured ones, but small ones can be far off, and in four salts with nearly degenerate d orbitals Fe's Mössbauer splittings were mostly 1.6 to 3 times too large."}, "notes": ["The gradients are for atoms at rest. Vzz is the tensor's principal value of largest size. A coupling is the size of eQVzz/h, for the isotope's tabulated quadrupole moment Q (Stone, IAEA, INDC(NDS)-0833, 2021). A site's number counts its element's sites in the structure's order.", "Spin–orbit coupling is left out, which can move the gradients at and beside Pu. In our tests it moved some heavy elements' by next to nothing, and Bi's in Bi₂Se₃ by over half.", "The gradients are those of the magnetic state, whose order, uneven filling of the orbitals or slight distortion can give a site a gradient or an asymmetry that the structure's symmetry forbids. Where it makes a site's atoms differ, the largest is given. An NQR line leaves out the hyperfine field of that order, which would split it.", "The remaining notes are on the crystal's structure and ground state.", "A partly filled 5f shell has several states in r²SCAN, and a calculation can end in one that is up to 0.1 eV per atom above the lowest, with another gap and another ranking of the magnetic orders.", "r²SCAN puts the filled 5f levels of plutonium too high and the empty ones too low, so the real gap may be much wider than r²SCAN's.", "With spin–orbit coupling a gap in r²SCAN is usually too narrow, so it needn't be nearer the real one than the gap without.", "r²SCAN can choose the wrong magnetic order, or give one to a crystal that really has none."], "caution": "Some of these results are doubtful; see the notes after them.", "structure": {"cell": {"a": 14.696, "b": 4.075, "c": 7.438, "beta": 110.31}, "sites": [["K", "4i", 0.1379, 0, 0.5618], ["Li", "4i", 0.3179, 0, 0.012], ["Pu", "2a", 0, 0, 0], ["S", "4i", 0.1949, 0, 0.1692], ["S", "4i", 0.4833, 0, 0.2305]], "relaxed_in": "r²SCAN", "starting_structure": "a calculated one from the Alexandria database"}, "values": {"sites": {"K": {"Vzz_1e21_V_per_m2": -0.67, "asymmetry": 0.23, "isotope": "39K", "quadrupole_coupling_size_MHz": 0.981, "highest_NQR_line_MHz": 0.495}, "Li": {"Vzz_1e21_V_per_m2": -0.034, "asymmetry": 0.64, "Vzz_axis": "along b", "isotope": "7Li", "quadrupole_coupling_size_MHz": 0.033, "highest_NQR_line_MHz": 0.017}, "Pu": {"Vzz_1e21_V_per_m2": null}, "S1": {"Vzz_1e21_V_per_m2": 0.64, "asymmetry": 0.49, "isotope": "33S", "quadrupole_coupling_size_MHz": 1.08, "highest_NQR_line_MHz": 0.562}, "S2": {"Vzz_1e21_V_per_m2": -1.68, "asymmetry": 0.59, "isotope": "33S", "quadrupole_coupling_size_MHz": 2.81, "highest_NQR_line_MHz": 1.49}}}, "ground_state": {"method": "r²SCAN", "program": "dft", "energy_above_hull_meV_per_atom": 3, "magnetic_order": "antiferromagnetic"}, "notes_on_the_results": {"notes": ["In 10²¹ V/m², Vzz comes out as +20.1 (asymmetry 0.87) at Pu. That isn't given as a value, since the f shell may be partly filled, and this calculation can't be relied on for which of its orbitals are filled.", "Where the asymmetry is near 1, Vzz's sign and axis say little.", "The remaining notes are on the crystal's structure and ground state.", "The ground state's moments on plutonium are the spins alone, without the orbital moments that spin–orbit coupling brings. The real moments on plutonium, and their order, may be quite different, or they may vanish."]}, "run_times": {"this_property": ["r²SCAN single point with electric field gradients (18 atoms, 120 k-points, spin-polarised): 51 s on 16 vCPUs (Intel Xeon)."]}}